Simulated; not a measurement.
{"material": "amorphous Ge₄₃Se₅₇", "family": "selector and phase-change alloys", "design": {"base": "Ge", "second": "Se", "second_percent": 57, "third": null, "third_percent": 0, "fourth": null, "fourth_percent": 0}, "nominal_atomic_percent": {"Ge": 43.0, "Se": 57.0}, "method": "One cell of this glass, which learned potentials quenched from the melt and DFT then relaxed. One cell's values scatter about the glass's. The melts were cooled under a load, which was chosen to bring six trial glasses near their measured densities. So fast a quench leaves more disorder than a real glass has, and the composition may really crystallise or unmix. VASP then calculated the cells in r²SCAN+rVV10 at one k-point, without spin. A cell counts as relaxed if no force is over 0.15 eV/Å. A learned potential proposes how the ions follow a strain or a field, and directions in which it slides are pinned. That can leave one cell's modulus a fifth too high. The moduli are Voigt's averages, an upper bound. Neighbours are counted within 0.4 Å of the sum of their covalent radii but not across four-membered rings, and their means are over the atoms. The mean bond length averages each kind of bond's median. The formation energy is from the elements' crystals and molecules, whose runs had their own cutoff and k-meshes, with no correction. The electrons' responses are plain r²SCAN's. The spectrum is of independent electrons on a finer mesh, with the empty bands raised by HSE06's shift. Tauc's line is fitted where α is 100,000 to 400,000 per cm. The index is at 1550 nm, from that spectrum alone. The index leaves out the defects' absorption, below the Tauc gap or under 0.25 eV in r²SCAN. A nearly gapless cell's index can be a fifth from the others'.", "check_against_measurements": {"summary": "Against measurements on chalcogenide films and glasses, this method's mean error, and its root-mean-square error in a change, were: density 3% low and 4% (32 cases, and 1 with no value); Young's modulus 14% low and 20% (32 cases); index 7% high and 11% (18 cases); dielectric constant κ 4% high and 24% (8 cases, and 2 with no value); Tauc gap 22% low and 29% (27 cases). Over amorphous materials of all sorts, they were 1% high and 2% for 50 bond lengths, and 1% high and 13% for 53 coordination numbers. Between like materials the Tauc gap did no better than predicting no change. There were too few cases to judge dielectric constant κ. No formation energy or thermal conductivity was compared.", "properties": {"density": {"bar": "met", "least_change_taken_as_resolved": "10%"}, "Young's modulus": {"bar": "missed, with an error in a change of 20%, against a bar of 13% and 44% for predicting no change", "least_change_taken_as_resolved": "22%"}, "refractive index": {"bar": "missed, with an error in a change of 11%, against a bar of 3.5% and 22% for predicting no change", "least_change_taken_as_resolved": "13%"}, "mean bond length": {"bar": "missed, with an error in a change of 2.7% among films, against a bar of 2% and 22% for predicting no change", "least_change_taken_as_resolved": "4%"}, "mean coordination number": {"bar": "missed, with an error in a change of 13% (15% among films), against a bar of 10% and 69% for predicting no change", "least_change_taken_as_resolved": "17%"}}, "failed": {"Tauc gap, between like materials": "an error in a change of 29%, against a bar of 9% and 24% for predicting no change"}}, "atoms_in_the_cell": {"Ge": 43, "Se": 57}, "density_g_per_cm3": 4.489, "youngs_modulus_gpa": 24.505, "mean_coordination": 2.82, "mean_bond_length_angstrom": 2.439, "formation_energy_ev_per_atom": -0.152, "static_dielectric_constant": 15.033, "refractive_index": 3.013, "tauc_gap_ev": 1.031, "bulk_modulus_gpa": 17.124, "shear_modulus_gpa": 9.713, "electronic_dielectric_constant": 8.592, "hse06_gap_between_levels_at_gamma_ev": 1.17, "failures": [], "structure_from_the_learned_potential": {"cubic_cell_side_angstrom": 13.99, "positions_angstrom": {"Ge": [[2.437, 5.64, 9.896], [8.635, 10.837, 3.407], [11.45, 9.918, 1.743], [2.407, 2.796, 4.714], [12.494, 3.214, 5.673], [11.353, 5.911, 7.843], [2.44, 0.374, 7.454], [6.954, 4.67, 2.412], [0.465, 1.364, 8.65], [5.412, 6.04, 7.688], [4.957, 11.8, 11.941], [2.461, 9.496, 0.175], [1.134, 2.115, 1.424], [2.743, 8.119, 6.904], [13.362, 0.328, 1.656], [9.549, 1.079, 5.319], [6.562, 5.543, 13.98], [0.197, 4.986, 13.134], [13.644, 1.521, 12.158], [5.38, 11.842, 1.422], [3.335, 2.943, 11.606], [10.38, 10.169, 10.896], [8.293, 6.389, 9.901], [6.47, 9.131, 9.388], [3.71, 10.464, 4.246], [6.251, 7.869, 1.835], [8.031, 2.873, 13.942], [9.947, 7.441, 3.472], [0.06, 8.822, 8.291], [2.056, 12.439, 5.93], [7.352, 13.989, 8.548], [9.456, 13.737, 2.091], [0.158, 11.924, 1.492], [4.167, 5.71, 4.166], [9.612, 12.824, 8.874], [4.298, 13.453, 8.857], [7.356, 13.366, 12.948], [11.164, 3.303, 1.97], [0.272, 10.469, 3.556], [8.859, 3.34, 8.34], [10.938, 10.198, 6.402], [12.067, 1.678, 7.629], [0.069, 8.277, 11.557]], "Se": [[8.514, 2.68, 2.354], [11.673, 4.678, 3.986], [10.97, 11.816, 3.121], [10.976, 13.519, 6.933], [7.627, 1.821, 6.924], [9.594, 4.802, 6.637], [2.033, 5.117, 4.991], [5.711, 3.172, 13.704], [4.102, 6.601, 2.001], [0.106, 6.683, 9.744], [3.903, 1.814, 6.264], [4.169, 7.826, 9.026], [4.889, 7.478, 5.631], [9.506, 8.716, 1.325], [0.169, 4.312, 1.431], [12.171, 7.99, 6.824], [8.081, 13.42, 4.206], [12.092, 0.574, 13.661], [13.847, 11.603, 5.636], [5.023, 13.841, 13.216], [13.36, 4.652, 7.441], [1.856, 1.481, 13.145], [7.262, 7.828, 11.406], [12.735, 8.65, 3.274], [12.712, 10.736, 13.94], [2.249, 9.016, 11.721], [11.674, 1.103, 3.207], [7.587, 7.394, 7.836], [3.216, 2.249, 2.516], [0.336, 1.742, 4.943], [7.36, 4.193, 9.96], [7.2, 11.815, 11.122], [10.625, 2.261, 9.486], [3.306, 11.79, 10.284], [12.86, 3.714, 11.627], [4.925, 10.006, 13.58], [8.853, 1.147, 12.536], [7.862, 11.895, 0.761], [13.95, 13.902, 10.453], [9.382, 10.422, 8.487], [10.681, 6.364, 10.096], [2.015, 3.109, 9.443], [3.562, 10.531, 6.676], [10.628, 12.693, 10.97], [8.963, 4.944, 13.434], [9.05, 9.161, 5.24], [5.971, 12.468, 7.412], [5.706, 1.089, 9.929], [5.845, 10.01, 3.322], [13.118, 7.123, 13.413], [3.111, 12.708, 3.797], [2.064, 8.91, 3.635], [2.513, 5.255, 12.446], [2.12, 12.003, 0.247], [5.626, 3.841, 4.284], [7.554, 6.668, 3.7], [12.918, 10.021, 10.313]]}}, "structure_relaxed_by_dft": {"cubic_cell_side_angstrom": 14.129, "positions_angstrom": {"Ge": [[2.55, 6.117, 10.595], [8.694, 11.055, 3.564], [11.563, 9.976, 1.823], [2.383, 2.791, 4.68], [12.447, 3.114, 5.698], [11.489, 5.841, 7.827], [2.358, 0.54, 7.529], [7.07, 4.75, 2.462], [0.59, 2.015, 8.671], [5.339, 6.088, 7.807], [4.938, 11.993, 12.035], [2.441, 9.535, 0.092], [1.181, 2.11, 1.313], [2.748, 8.277, 6.992], [13.537, 0.345, 1.55], [9.654, 1.0, 5.431], [6.713, 5.642, 14.118], [0.126, 5.02, 13.341], [13.967, 1.554, 12.2], [5.375, 11.943, 1.347], [3.73, 3.119, 11.397], [10.485, 10.339, 11.183], [8.444, 6.293, 9.849], [6.804, 9.168, 9.317], [3.723, 10.629, 4.278], [6.43, 7.982, 2.043], [8.101, 2.886, 14.092], [10.049, 7.627, 3.806], [14.123, 8.77, 8.431], [2.045, 12.637, 6.033], [7.459, 0.189, 9.108], [9.675, 13.803, 2.042], [0.146, 12.049, 1.539], [4.216, 5.773, 4.198], [9.48, 12.743, 8.819], [4.154, 13.77, 9.005], [7.447, 13.447, 13.152], [11.285, 3.343, 1.909], [0.294, 10.584, 3.612], [9.062, 3.232, 8.326], [11.046, 10.208, 6.764], [12.306, 1.34, 7.639], [14.041, 8.205, 11.687]], "Se": [[8.517, 2.712, 2.381], [11.739, 4.644, 3.967], [11.059, 11.891, 3.194], [10.931, 13.477, 6.836], [7.766, 1.713, 7.018], [9.707, 4.786, 6.64], [2.078, 5.135, 4.979], [5.813, 3.323, 13.771], [4.259, 6.732, 2.052], [0.102, 6.633, 9.851], [3.926, 1.732, 6.148], [4.201, 8.012, 9.013], [4.873, 7.52, 5.729], [9.682, 8.658, 1.497], [14.063, 4.172, 1.466], [12.27, 7.93, 6.842], [8.184, 13.542, 4.121], [12.384, 0.481, 13.607], [14.016, 11.655, 5.717], [5.117, 13.948, 13.468], [13.488, 4.65, 7.343], [1.987, 1.578, 13.233], [7.457, 7.788, 11.35], [12.914, 8.757, 3.344], [12.81, 10.832, 0.029], [2.083, 9.074, 11.773], [11.804, 1.086, 3.071], [7.659, 7.274, 7.801], [3.228, 2.34, 2.465], [0.281, 1.776, 4.81], [7.573, 4.08, 9.983], [7.201, 12.024, 11.225], [10.852, 2.189, 9.437], [3.209, 12.055, 10.476], [13.128, 3.729, 11.684], [4.896, 10.114, 13.594], [8.953, 1.094, 12.752], [7.906, 11.914, 0.774], [0.127, 0.207, 10.318], [9.504, 10.139, 8.828], [10.839, 6.274, 10.072], [2.529, 3.808, 9.407], [3.606, 10.73, 6.702], [10.778, 12.791, 10.827], [9.07, 4.952, 13.54], [9.066, 9.463, 5.48], [5.999, 12.868, 7.789], [5.158, 1.321, 10.312], [5.887, 10.167, 3.408], [12.959, 7.062, 13.473], [3.038, 12.866, 3.84], [2.117, 9.052, 3.585], [2.387, 5.437, 13.083], [2.095, 12.045, 0.247], [5.694, 3.926, 4.303], [7.694, 6.699, 3.895], [12.958, 9.99, 10.499]]}}, "run_times": ["melt and quench on a learned NEP in LAMMPS, and an anneal on PET-MAD-S 1.6, 6 runs (100 atoms): 814 to 898 s each on 4 vCPUs (Intel Xeon).", "r²SCAN+rVV10 relaxation in VASP, 6 runs (100 atoms): 328 to 1,260 s each on 16 vCPUs (AMD EPYC, Intel Xeon).", "r²SCAN response to a field in VASP, 4 runs (100 atoms): 1,115 to 2,307 s each on 16 vCPUs (AMD EPYC, Intel Xeon).", "r²SCAN+rVV10 force constants in VASP, 4 runs (100 atoms): 398 to 4,824 s each on 16 vCPUs (AMD EPYC, Intel Xeon).", "r²SCAN+rVV10 elastic constants in VASP, 6 runs (100 atoms): 654 to 1,059 s each on 16 vCPUs (AMD EPYC, Intel Xeon).", "HSE06 levels in VASP, 4 runs (100 atoms): 117 to 226 s each on 16 vCPUs (AMD EPYC, Intel Xeon).", "r²SCAN optical spectrum in VASP, 4 runs (100 atoms): 336 to 565 s each on 16 vCPUs (AMD EPYC, Intel Xeon)."]}